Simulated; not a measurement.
{"formula": "Ba3AgTl2", "space_group": "Cmmm", "property": "orbital make-up of the electronic states", "method": {"name": "r²SCAN, with Löwdin's projections of the states", "program": "our DFT code", "known_error": "In our tests on 61 crystals, our DFT code and VASP agreed within 0.05 eV on a centre and 1 point on a share nine times in ten, but another choice of orbitals often changes a share by 10 to 60% of itself, and typically moves a centre by 0.1 eV, or by 0.3 for an early metal's d and 0.7 for a metal's p."}, "notes": ["Our DFT code projects the states on free atoms' orbitals, made orthogonal by Löwdin's method, and our own script averages over energy, so counts and shares are approximate.", "A shell's centre is the mean energy of the middle 80% of its filled states, over all its element's atoms, and its marks are the means around their 10% and 90% points. Its count includes its share of the bonds, so a formally empty shell has one too.", "Energies are from the Fermi level, and states are counted down to −12 eV, or −17 for Ba 5p, Tl 6s and Tl 6p. A shell may have gaps between its marks, so its centre is a mean and needn't be a level. Weight in a distant band can pull a mark far out, and the centre too.", "Densities of states are of both spins, and are converged to about 5%, except beside narrow peaks and in dips. Those at the Fermi level are averaged over about 0.1 eV, so beside a steep edge they take in its tail.", "The rest of the states lies in shells that aren't named, such as most elements' outer s, or in no orbital, as between the atoms. Most metals' empty p shells aren't projected on, so their neighbours' counts and shares take in part of that weight.", "The empty d shell of Ba is projected on for the shares, and not for the counts.", "The d shell of Ba is wide enough to take in part of the neighbours' states, so its weight at the Fermi level can be too high.", "These states are calculated without spin–orbit coupling, which would split Ba 5p and Tl 6p."], "structure": {"cell": {"a": 5.893, "b": 17.859, "c": 4.203}, "sites": [["Ba", "2a", 0, 0, 0], ["Ba", "4i", 0, 0.3427, 0], ["Ag", "2c", 0.5, 0, 0.5], ["Tl", "4j", 0, 0.1786, 0.5]], "relaxed_in": "r²SCAN", "starting_structure": "a calculated one from the Alexandria database"}, "values": {"filled_shells": {"Ba 5p": {"electrons_per_atom": 6.0, "centre_eV": -14.31, "lower_mark_eV": -14.6, "upper_mark_eV": -14.0}, "Ag 4d": {"electrons_per_atom": 9.9, "centre_eV": -4.81, "lower_mark_eV": -4.9, "upper_mark_eV": -4.7}, "Tl 6s": {"electrons_per_atom": 1.7, "centre_eV": -6.36, "lower_mark_eV": -7.0, "upper_mark_eV": -4.9}, "Tl 6p": {"electrons_per_atom": 2.6, "centre_eV": -1.02, "lower_mark_eV": -5.4, "upper_mark_eV": -0.3}}, "states_at_the_fermi_level_per_eV_per_atom": 0.5, "mean_states_per_eV_per_atom_in_ranges_from_the_fermi_level": {"−1.5 to 0 eV": 0.71, "−0.3 to 0 eV": 0.58, "0 to 0.3 eV": 0.55, "0 to 1.5 eV": 0.73}, "shares_at_the_fermi_level_percent": {"Ba 5d": 50, "Tl 6p": 31, "Tl 6s": 2, "Ag 4d": 1, "the rest": 15}, "states_at_the_fermi_level_per_eV_per_atom_of_its_element": {"Ba 5d": 0.5, "Ag 4d": 0.016, "Tl 6s": 0.035, "Tl 6p": 0.47}}, "ground_state": {"method": "r²SCAN", "program": "our DFT code", "energy_above_hull_meV_per_atom": 13, "magnetic_order": "none"}, "notes_on_the_results": {"notes": ["Within 1.5 eV of the Fermi level the density of states, per eV and atom and averaged over about 0.1 eV, is highest (1.15) at −0.95 eV. It stays above half of that from −1.28 to −0.18 eV. Within 1.5 eV of the Fermi level it is lowest (0.32) at the lower end of that range."]}, "run_times": {"this_property": ["Our DFT code, r²SCAN single point with density of states, 2 runs (6 atoms, 441 k-points, 2,304-point k-mesh for the density of states): 20 to 34 s each on 16 vCPUs.", "Of these, the runs added for the analysis of the shells (methods run: r²SCAN) used 9.1 vCPU-minutes.", "Of these, the runs added for the analysis of the Fermi level (methods run: r²SCAN) used 5.3 vCPU-minutes.", "A calculation may also rest on runs that weren't added for it."]}}